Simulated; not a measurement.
{"formula": "LaFe4Sb12", "space_group": "Im-3", "property": "relaxed structure and ground state", "method": {"name": "optB88-vdW", "program": "VASP 6.6.1", "in_general": "The crystal is relaxed with density functional theory in VASP, a plane-wave PAW code, using optB88-vdW, a nonlocal van der Waals functional, with spin. DFT starts from a learned potential's guess (PET-MAD or PET-OMat) where that lies near the starting structure, and from the starting structure too where the guess goes far. A few collinear magnetic orders are tried wherever a moment survives, and the relaxation keeps the starting symmetry unless such an order lowers it. All this is at 0 K, for perfectly ordered crystals, without zero-point energy, spin–orbit coupling or a Hubbard U. VASP gives the energies, forces and stresses, and our own optimiser moves the atoms and the cell, with the stress corrected for the finite cutoff.", "caveats": ["This functional's exchange is a GGA's, which makes a magnetic insulator's gap far too narrow, or closes it. In our test rev-vdW-DF2 gave NiCl₂ 1.0 eV, where HSE06 gave 4.2."]}, "notes": ["This functional's exchange is a GGA's, which makes a magnetic insulator's gap far too narrow, or closes it. In our test rev-vdW-DF2 gave NiCl₂ 1.0 eV, where HSE06 gave 4.2."], "values": {"volume_Å3_per_atom": 22.95, "density_g_per_cm3": 7.76, "formation_energy_eV_per_atom": -0.202, "band_gap_eV": 0.0, "magnetic_order": "ferromagnetic", "net_spin_moment_μB_per_formula_unit": 0.96, "largest_atomic_spin_moment_μB": 0.32}, "structure": {"cell": {"a": 9.207}, "sites": [["La", "2a", 0, 0, 0], ["Fe", "8c", 0.25, 0.25, 0.25], ["Sb", "24g", 0, 0.1623, 0.335]], "relaxed_in": "optB88-vdW", "starting_structure": "a calculated one from the Materials Project", "before_relaxation": {"space_group": "Im-3", "cell": {"a": 9.139}, "sites": [["La", "2a", 0, 0, 0], ["Fe", "8c", 0.25, 0.25, 0.25], ["Sb", "24g", 0, 0.1626, 0.3357]]}}, "notes_on_the_results": {"notes": ["Relaxed LaFe₄Sb₁₂: space group Im-3, 17 atoms in the primitive cell, 22.95 Å³ per atom, 7.76 g/cm³", "Neighbours: La has 12 Sb at 3.43 Å [distorted icosahedron]. Fe has 6 Sb at 2.56 Å [octahedron, angles 85 to 95°]. Sb has 2 Fe at 2.56 Å (128° apart), 2 Sb at 2.99 and 3.04 Å and 1 La at 3.43 Å. The shortest La–Fe distance is 3.99 Å.", "Formation energy: −0.202 eV per atom, from double hcp La (space group P6_3/mmc), ferromagnetic bcc Fe (space group Im-3m) and rhombohedral Sb (space group R-3m).", "Magnetism: undecided, since the lowest states are too close to rank with confidence. One has opposed spins and no net moment, and the results here are for another, which is ferromagnetic, with a net moment of 0.96 μB per formula unit (μ₀M = 0.029 T). The moments within atomic spheres, whose radii are about 0.4 of each atom's shortest bond and so grow with it, are La −0.06, Fe 0.32 μB. DFT often gives a metal weak moments that the real one lacks, so these may not be real.", "This is the lowest state found from ten collinear starts. On the structure relaxed from parallel spins, rougher runs with fewer k-points give the states these energies in meV per Fe, by the share of Fe–Fe pairs that are opposed: parallel, 0; 1/3 at 4.60 Å, +4.0; all at 4.60 Å, +5.6; 2/3 at 4.60 Å (0.2 μB on Fe), +7.7. With each relaxed and with the full k-points, the best other state lies 4.1 meV per Fe higher. The list leaves out the state without moments, which lies at +8.4.", "Band gap (optB88-vdW): none, so it is a metal. Its Fermi level lies about 0.3 eV below a gap of about 0.3 eV, with 1 hole between them for every 17 atoms. The spin polarisation at the Fermi level, averaged over about 0.1 eV, is 95%, in favour of the minority spin."]}, "run_times": {"this_calculation": ["VASP, optB88-vdW single point, 16 runs: from 1.8 min (17 atoms, 3×3×3 k-mesh, spin-polarised, light settings) to 5.9 h (34 atoms, 54 k-points, spin-polarised) on 32 vCPUs, summing to 13 h.", "The learned potential PET-OMat, finite-difference Hessian to precondition DFT's relaxation, 7 runs: from 10 s (17 atoms) to 13 s (34 atoms) on 4 vCPUs (AMD EPYC), summing to 75 s.", "VASP, optB88-vdW relaxation, 6 runs: from 6.0 min (17 atoms, 4×4×4 k-mesh, 3 steps) to 6.8 h (34 atoms, 3×3×3 k-mesh, spin-polarised, 7 steps) on 32 vCPUs (AMD EPYC), summing to 21 h.", "VASP, optB88-vdW relaxation, unfinished (34 atoms, 3×3×3 k-mesh, spin-polarised): 10 h on 32 vCPUs (AMD EPYC).", "VASP, optB88-vdW single point with band energies (17 atoms, 108 k-points, bands at 47 k-points, spin-polarised): 18 min on 32 vCPUs (AMD EPYC).", "Together these used 1393 vCPU-hours."]}}